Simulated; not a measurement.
{"formula": "MgB12", "space_group": "Fm-3m", "property": "band gap", "method": {"name": "HSE06, without phonons or spin–orbit coupling, but for the values that name the coupling", "program": "dft", "known_error": "In our tests on 150 semiconductors to which it gave 1 to 4 eV, HSE06 missed the measured gap by 0.3 eV on average, and was up to about 1 eV too narrow in ionic ones."}, "values": {"band_gap_eV": 1.05, "gap_type": "indirect", "valence_top_at": "Γ", "conduction_bottom_at": "X", "least_direct_gap_eV": 1.91, "least_direct_gap_at": "X", "band_gap_with_spin_orbit_eV": 1.04}, "structure": {"cell": {"a": 7.421}, "sites": [["Mg", "4a", 0, 0, 0], ["B", "48i", 0.5, 0.1687, 0.1687]], "relaxed_in": "r²SCAN", "starting_structure": "a calculated one from the Open Quantum Materials Database"}, "ground_state": {"method": "r²SCAN", "program": "dft", "energy_above_hull_meV_per_atom": 90, "band_gap_eV": 0.56, "magnetic_order": "none"}, "notes_on_the_results": {"notes": ["The gap with spin–orbit coupling is HSE06's, less the 0.01 eV that the coupling takes from the gap in r²SCAN on this structure."]}, "run_times": {"this_property": ["HSE06 single point with band energies (13 atoms, 5×5×5 k-mesh, bands at 3 k-points): 12 s on 16 vCPUs (AMD EPYC).", "r²SCAN+SOC single point with band energies (13 atoms, 5×5×5 k-mesh, with a search for the band edges over many further k-points): 6 s on 16 vCPUs (AMD EPYC).", "Together these used 4.8 vCPU-minutes.", "Of these, the runs added for a study of the band edges with spin–orbit coupling (methods run: r²SCAN+SOC) used 96 vCPU-seconds.", "A calculation may also rest on runs that weren't added for it."]}}